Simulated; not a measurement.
{"formula": "Mn2N", "space_group": "C2/m", "property": "relaxed structure and formation energy", "method": {"name": "r²SCAN", "program": "dft", "known_error": "On magnetic metals in our tests, it missed measured formation enthalpies by 0.08 eV per atom and volumes by 2% on average. Its competing phases and elements may have used any of our builds. Put on one zero, their energies agreed within 0.13 meV per atom in nine of ten, but about one magnetic run in fifty ended in another state."}, "notes": ["A learned potential took the relaxation's first steps, and DFT finished it. No distortion of lower symmetry was looked for, except any that an order of spins or orbitals brings, so the crystal may be unstable against one.", "The hull is built from a list of measured and predicted phases of these elements, in the same method. Most of those were relaxed by a learned potential and then loosely by DFT, which in a few left the potential's cell as it was.", "In our tests the cohesive energies of 22 transition metals missed by 0.4 eV per atom on average, and a compound carries its elements' errors in proportion.", "The states at the Fermi level are averaged over about 0.1 eV.", "The formation energy is relative to antiferromagnetic δ-Mn (lower in r²SCAN than its usual form) and N₂ molecules.", "r²SCAN can give a metal moments that are too large, or that the real one lacks, and can choose the wrong order.", "r²SCAN's large moments on Mn made several metals' volumes over 5% too large in our tests."], "values": {"formation_energy_eV_per_atom": -0.49, "energy_above_hull_meV_per_atom": 4, "cohesive_energy_eV_per_atom": 4.24, "band_gap_eV": 0.0, "states_at_fermi_level_per_eV_per_atom": 0.3, "unenhanced_sommerfeld_coefficient_mJ_per_K2_per_mol_of_atoms": 0.71, "density_g_per_cm3": 6.21, "volume_Å3_per_atom": 11.04, "magnetic_order": "antiferromagnetic", "kind_of_order_is_decided_in_this_method": true, "net_moment_μB_per_formula_unit": 0.0, "dimensions_of_bonding": 3, "is_polar": false, "nearest_neighbours_Å": {"Mn–N": 1.97}, "neighbours": {"Mn": "3 N (1 at 1.97 and 2 at 2.08 Å) and 12 Mn at 2.74 to 3.03 Å", "N": "6 Mn (2 at 1.97 and 4 at 2.08 Å) [NMn₆ octahedron, angles 87 to 93°]"}, "lowest_mixture_of_other_formulas": [{"formula": "Mn3N2", "space_group": "I4/mmm", "share_of_atoms": 0.667, "formation_energy_eV_per_atom": -0.585, "structure_is_from": "the Materials Project"}, {"formula": "Mn4N", "space_group": "Pm-3m", "share_of_atoms": 0.333, "formation_energy_eV_per_atom": -0.31, "structure_is_from": "the Materials Project"}], "energy_above_that_mixture_meV_per_atom": 4}, "measured": ["Measured on Mn2N (phase not stated): density 6.51 g/cm³ (X-ray).", "Measured on Mn2N (phase not stated): density 6.572 g/cm³ (X-ray density)."], "structure": {"cell": {"a": 4.834, "b": 3.03, "c": 4.527, "beta": 92.1}, "sites": [["Mn", "4i", 0.3201, 0, 0.743], ["N", "2a", 0, 0, 0]], "relaxed_in": "r²SCAN", "before_relaxation": {"source": "a calculated one from the Materials Project", "space_group": "P-3m1", "cell": {"a": 2.824, "c": 4.402}, "sites": [["Mn", "2d", "1/3", "2/3", 0.2548], ["N", "1a", 0, 0, 0]]}}, "notes_on_the_results": {"notes": ["The crystal's relaxation began in space group P-3m1 with 3 atoms in the primitive cell, and didn't keep that symmetry.", "Through its 3 N, Mn shares edges with 3 Mn, and corners with 9 Mn (Mn–N–Mn 89 to 180°).", "Another structure of this formula, one built by analogy in space group P4_2/mnm, lies 1 meV per atom above the crystal, which counts as a tie, and its volume is about 3% larger.", "Another structure of this formula, one from the Materials Project in space group Pbcn, lies 34 meV per atom above the crystal."]}, "run_times": {"relaxation_and_ground_state": ["The learned potential PET-OMat, first guess at the structure, which DFT may not use (3 atoms): 7 s on 4 vCPUs (AMD EPYC).", "r²SCAN single point, 28 runs: from 4 s (3 atoms, 1,176 k-points, light settings) to 21 s (6 atoms, 768 k-points, spin-polarised, light settings) on 4 vCPUs (AMD EPYC), summing to 4.1 min.", "r²SCAN single point, 7 runs (spin-polarised): from 6 s (6 atoms, 1,260 k-points) to 23 s (12 atoms, 672 k-points) on 16 vCPUs (AMD EPYC), summing to 71 s.", "r²SCAN relaxation, 2 runs (3 atoms, spin-polarised): 12 s (1,521 k-points, 6 steps) and 18 s (1,352 k-points, 8 steps) on 4 vCPUs (AMD EPYC).", "r²SCAN relaxation, 7 runs (spin-polarised): from 8 s (6 atoms, 576 k-points, 4 steps) to 19 s (6 atoms, 1,260 k-points, 8 steps) on 16 vCPUs (AMD EPYC), summing to 1.8 min.", "r²SCAN single point with band energies (6 atoms, 1,470 k-points, bands at 811 k-points, spin-polarised): 19 s on 16 vCPUs (AMD EPYC).", "Together these used 72 vCPU-minutes."]}}